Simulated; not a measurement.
{"formula": "Cs2CdZn3F12", "space_group": "R-3m", "property": "magnetic ground state among collinear orders", "method": {"name": "r²SCAN", "program": "dft", "known_error": "On oxides and halides that come out as metals without a U in our tests, it told rightly whether a magnet has a net moment or is an antiferromagnet in 25 of 44, and gave moments to 32 of 38 that have no magnetic order. Its competing phases and elements may have used any of our builds. Put on one zero, their energies agreed within 0.13 meV per atom in nine of ten, but about one magnetic run in fifty ended in another state."}, "notes": ["The moments are spins alone, and a site's is that within a sphere whose radius is about 0.4 of its atom's shortest bond.", "A label such as F1 counts that element's sites, in the structure's order.", "Without a U, r²SCAN can turn an insulating oxide or halide with moments into a metal.", "r²SCAN can give a metal moments that are too large, or that the real one lacks, and can choose the wrong order."], "caution": "Some of these results are doubtful; see the notes after them.", "structure": {"cell": {"a": 7.411, "c": 18.218}, "sites": [["Cs", "6c", 0, 0, 0.3842], ["Cd", "3a", 0, 0, 0], ["Zn", "9d", 0.5, 0, 0.5], ["F", "18h", 0.1287, 0.8713, 0.1778], ["F", "18h", 0.147, 0.853, 0.9386]], "relaxed_in": "r²SCAN", "starting_structure": "a calculated one from the Alexandria database"}, "values": {"magnetic_order": "ferromagnetic", "kind_of_order_is_decided_in_this_method": true, "net_moment_μB_per_formula_unit": 2.0, "magnetisation_T": 0.081, "site_moments_μB": {"Cd": 0.06, "Zn": 0.21, "F1": 0.12, "F2": 0.11}, "spin_polarisation_at_fermi_level_percent": -93, "whole_band_gap_of_the_insulating_spin_eV": 5.65, "list_of_orders": [{"order": "parallel spins", "energy_meV_per_magnetic_atom": 0}, {"order": "spins opposed in none of the Zn–Zn pairs at 6.42 Å and all at 6.44 Å", "energy_meV_per_magnetic_atom": 5.3}, {"order": "spins opposed in all of the Zn–Zn pairs at 6.42 Å and none at 6.44 Å (0.2 μB on only 2/3 of the Zn)", "energy_meV_per_magnetic_atom": 18.6}, {"order": "no moments", "energy_meV_per_magnetic_atom": 35}]}, "ground_state": {"method": "r²SCAN", "program": "dft", "energy_above_hull_meV_per_atom": 10}, "notes_on_the_results": {"notes": ["By their coarse meshes of k-points, the list's energies can be several meV off.", "The polarisation is averaged over about 0.1 eV, and is negative since it favours the minority spin.", "The pairs that F bridges at over 140° are Zn–F–Zn at 3.71 Å (143°).", "This is the lowest state found from seven collinear starts. The list's distances and energies, per Zn, are from rougher runs with fewer k-points, on the structure relaxed from parallel spins. With the full k-points, and relaxed only where that promised a gain, the best other state lies 4.3 meV per Zn higher.", "The ground state's Fermi level lies about 0.6 eV below a gap of about 5.0 eV, with 2 holes between them for every 18 atoms. It is a half-metal, with its gap in the majority spin. The polarisation's average reaches an edge of that gap, so the polarisation isn't a half-metal's 100% in the other spin, and the crystal may only be near one."]}}